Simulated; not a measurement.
{"formula": "ZnMo2O7", "space_group": "P2_1", "property": "orbital make-up of the electronic states", "method": {"name": "r²SCAN, with Löwdin's projections of the states", "program": "our DFT code", "known_error": "In our tests on 61 crystals, our DFT code and VASP agreed within 0.05 eV on a centre and 1 point on a share nine times in ten, but another choice of orbitals often changes a share by 10 to 60% of itself, and typically moves a centre by 0.1 eV, or by 0.3 for an early metal's d and 0.7 for a metal's p."}, "notes": ["Our DFT code projects the states on free atoms' orbitals, made orthogonal by Löwdin's method, and our own script averages over energy, so counts and shares are approximate.", "A shell's centre is the mean energy of the middle 80% of its filled states, over all its element's atoms, and its marks are the means around their 10% and 90% points. Its count includes its share of the bonds, so a formally empty shell has one too.", "What a shell has below the lowest energy that is counted, as in the 2s bands of N, O and F, is left out, so its count can be short.", "In our tests against measurement (in arXiv:1505.05245 and arXiv:2007.11150), r²SCAN put the d states of Zn and Cd 1.6 to 3.2 eV too high.", "Energies are from the valence-band top, and states are counted down to −12 eV, or −17 for Zn 3d. A shell may have gaps between its marks, so its centre is a mean and needn't be a level. Weight in a distant band can pull a mark far out, and the centre too.", "The shares of the highest filled and the lowest empty state are means over any states that are degenerate with them. Those within 0.3 eV can differ, since a flatter band nearby can outweigh that state.", "The rest of the states lies in shells that aren't named, such as most elements' outer s, or in no orbital, as between the atoms. Most metals' empty p shells aren't projected on, so their neighbours' counts and shares take in part of that weight.", "The remaining notes are on the crystal's structure and ground state.", "In a wide-gap oxide of Ti, V, Nb, Ta, Mo or W, the gap in r²SCAN is typically 0 to 15% below the measured edge of absorption, by our tests."], "caution": "The crystal's structure or ground state is in some doubt; see the notes after the results.", "structure": {"cell": {"a": 5.778, "b": 6.859, "c": 8.021, "beta": 109.59}, "sites": [["Zn", "2a", -0.1157, 0, 0.1164], ["Mo", "2a", 0.0175, 0.5234, 0.289], ["Mo", "2a", 0.5367, 0.4662, 0.714], ["O", "2a", 0.02, 0.4342, 0.0816], ["O", "2a", 0.1997, 0.0982, 0.2811], ["O", "2a", 0.1888, 0.8834, 0.6582], ["O", "2a", 0.1098, 0.2589, 0.7372], ["O", "2a", 0.304, 0.491, 0.4921], ["O", "2a", 0.3637, 0.7299, 0.2418], ["O", "2a", 0.4374, 0.5592, 0.8848]], "relaxed_in": "r²SCAN", "starting_structure": "a calculated one from the Materials Project"}, "values": {"filled_shells": {"Zn 3d": {"electrons_per_atom": 9.9, "centre_eV": -4.11, "lower_mark_eV": -5.1, "upper_mark_eV": -1.8}, "Mo 4d": {"electrons_per_atom": 3.4, "centre_eV": -3.69, "lower_mark_eV": -5.2, "upper_mark_eV": -2.1}, "O 2p": {"electrons_per_atom": 4.8, "centre_eV": -2.11, "lower_mark_eV": -4.8, "upper_mark_eV": -0.4}}, "shares_within_0.3_eV_of_the_valence_band_top_percent": {"O 2p": 92, "Zn 3d": 5, "Mo 4d": 1, "the rest": 2}, "shares_within_0.3_eV_of_the_conduction_band_bottom_percent": {"Mo 4d": 58, "O 2p": 33, "the rest": 9}, "shares_of_the_highest_filled_state_percent": {"O 2p": 92, "Zn 3d": 6, "the rest": 1}, "shares_of_the_lowest_empty_state_percent": {"Mo 4d": 59, "O 2p": 31, "the rest": 10}}, "ground_state": {"method": "r²SCAN", "program": "our DFT code", "energy_above_hull_meV_per_atom": 70, "magnetic_order": "none"}, "notes_on_the_results": {"notes": ["The remaining notes are on the crystal's structure and ground state.", "The crystal's relaxation moved far from the starting structure."]}, "run_times": {"this_property": ["Our DFT code, r²SCAN single point with density of states (20 atoms, 80 k-points, 640-point k-mesh for the density of states): 92 s on 16 vCPUs (AMD EPYC)."]}}